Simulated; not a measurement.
{"formula": "MnSi2O5", "space_group": "C2/c", "property": "altermagnetism and spin splitting", "method": {"name": "r²SCAN+U (U = 1.7 eV on Mn)", "program": "dft", "known_error": "Its classing of a given order agreed with a second analysis for all 137 antiferromagnets in our tests, so it is as sure as the calculated order and structure."}, "notes": ["The remaining notes are on the crystal's structure and ground state.", "The measured crystal that matches it was made under high pressure, and may be only metastable at normal pressure.", "In our tests on oxides of divalent Mn or Ni, the gap in r²SCAN with a U was mostly too narrow, by up to 1.8 eV.", "r²SCAN+U can choose the wrong magnetic order, or give one to a crystal that really has none."], "structure": {"cell": {"a": 6.359, "b": 8.152, "c": 6.597, "beta": 114.64}, "sites": [["Mn", "4e", 0, 0.3201, 0.25], ["Si", "4a", 0, 0, 0], ["Si", "4e", 0, 0.6759, 0.25], ["O", "4e", 0, 0.0649, 0.25], ["O", "8f", 0.0894, 0.2081, 0.6007], ["O", "8f", 0.1986, 0.4495, 0.9063]], "relaxed_in": "r²SCAN+U (U = 1.7 eV on Mn)", "starting_structure": "a measured one from the Crystallography Open Database"}, "values": {"is_altermagnet": false, "largest_spin_moment_within_a_sphere_μB": 4.19}, "ground_state": {"method": "r²SCAN+U", "program": "dft", "energy_above_hull_meV_per_atom": 73, "magnetic_order": "antiferromagnetic"}, "notes_on_the_results": {"notes": ["In the calculated order, spins are opposed in all of the Mn–Mn pairs at 3.68 Å and in all at 4.41 Å. The real crystal's pattern can be another.", "It isn't an altermagnet, since an inversion takes one spin's atoms to the other's, which makes the two spins' bands the same at every k-point. None of the orders that were searched is one."]}}